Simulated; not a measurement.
{"formula": "La2Zr2O7", "space_group": "C2/m", "property": "effective masses", "method": {"name": "r²SCAN without spin–orbit coupling or phonons, as the bare bands' conductivity masses, averaged over each edge's carriers at 300 K", "program": "The DFT code and BoltzTraP2 26.3.1", "known_error": "In our tests against HSE06 with spin–orbit coupling, r²SCAN's mean masses were 8% off for the electrons of 12 semiconductors and 13% off for the holes of nine, which were mostly too light."}, "notes": ["A carrier's mass is the harmonic mean over directions.", "The distance to the next band is the least at one k-point, among the states within 0.1 eV of the edge.", "Coordinates of k are in the reciprocal axes of the conventional cell.", "The remaining notes are on the crystal's structure and ground state.", "The gap in r²SCAN is typically 20 to 30% too narrow, by our tests."], "values": {"electron_mass_mₑ": 0.56, "electron_masses_by_direction_mₑ": {"along b": 0.54, "at 10° from the normal to the ab plane": 0.55, "at 10° from a": 0.59}, "electron_density_of_states_mass_mₑ": 0.55, "effective_density_of_conduction_states_at_300_K_per_cm3": 1e+19, "conduction_bottom_at": "Γ", "distance_to_the_next_conduction_band_eV": 0.7, "hole_mass_mₑ": 2.3, "hole_masses_by_direction_mₑ": {"at 39° from c": 1.1, "along b": 3.1, "at 39° from the normal to the bc plane": 8.7}, "hole_density_of_states_mass_mₑ": 4.4, "effective_density_of_valence_states_at_300_K_per_cm3": 2.3e+20, "valence_top_at": "near k = (0.3, 1, −0.28)", "distance_to_the_next_valence_band_eV": 0.07}, "structure": {"cell": {"a": 7.189, "b": 10.04, "c": 5.651, "beta": 100.51}, "sites": [["La", "4g", 0, 0.3072, 0], ["Zr", "4i", 0.2531, 0, 0.4023], ["O", "2c", 0, 0, 0.5], ["O", "4i", 0.4412, 0, 0.7195], ["O", "8j", 0.2327, 0.1642, 0.2057]], "relaxed_in": "r²SCAN", "starting_structure": "a calculated one from the Alexandria database"}, "ground_state": {"method": "r²SCAN", "program": "dft", "energy_above_hull_meV_per_atom": 156, "magnetic_order": "none"}, "notes_on_the_results": {"notes": ["The remaining notes are on the crystal's structure and ground state.", "The crystal lies 156 meV per atom above another structure of this formula, a measured one (COD 2002248) in space group Fd-3m."]}, "run_times": {"this_property": ["r²SCAN single point with band energies, 2 runs (11 atoms, 48 k-points): 7 s (bands at 1 k-point) and 19 s (bands at 89 k-points) on 4 vCPUs (AMD EPYC).", "r²SCAN single point with band energies, 4 runs (11 atoms, 48 k-points): from 9 s to 13 s (both of those: bands at 320 k-points) on 16 vCPUs (AMD EPYC), summing to 45 s.", "BoltzTraP2, band interpolation and Boltzmann transport (11 atoms, 5 bands, 608 irreducible k-points): 8 s on 4 vCPUs (AMD EPYC).", "Together these used 14 vCPU-minutes."]}}